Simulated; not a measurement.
{"formula": "SrLaAgTe3", "space_group": "P2_1/m", "property": "band gap under pressure", "method": {"name": "r²SCAN+rVV10, from cells of slightly less and more volume with the shape and atoms relaxed, at 0 K", "program": "dft", "known_error": "In our tests of r²SCAN on nine mostly stiff crystals without moments, the gap's dE/d ln V was on average 1.0 eV from the measured one and its dE/dP 7 meV per GPa, though a soft crystal's error per GPa can be many times that."}, "notes": ["The slopes leave out spin–orbit coupling, which can change them.", "The remaining notes are on the crystal's structure and ground state.", "r²SCAN+rVV10 puts Cu's and Ag's filled d levels too high, so such a compound's gap is typically 0.6 to 1.1 eV too narrow, and can close.", "With spin–orbit coupling a gap in r²SCAN+rVV10 is usually too narrow, so it needn't be nearer the real one than the gap without."], "caution": "The crystal's structure or ground state is in some doubt; see the notes after the results.", "values": {"gap_slope_with_pressure_meV_per_GPa": -48.3, "gap_slope_with_log_volume_eV": 1.76, "least_direct_gap_slope_with_log_volume_eV": 1.52, "hydrostatic_bulk_modulus_GPa": 36.4}, "structure": {"cell": {"a": 9.247, "b": 4.5, "c": 9.975, "beta": 102.93}, "sites": [["Ag", "2e", 0.0811, 0.25, 0.0774], ["Sr", "2e", 0.1874, 0.25, 0.7402], ["La", "2e", 0.6767, 0.25, 0.6704], ["Te", "2e", 0.0883, 0.25, 0.3659], ["Te", "2e", 0.5722, 0.25, 0.3354], ["Te", "2e", 0.7572, 0.25, 0.9958]], "relaxed_in": "r²SCAN+rVV10", "starting_structure": "a calculated one from the Open Quantum Materials Database"}, "ground_state": {"method": "r²SCAN+rVV10", "program": "dft", "energy_above_hull_meV_per_atom": 26, "band_gap_eV": 0.98, "band_gap_with_spin_orbit_eV": 0.88, "magnetic_order": "none"}, "notes_on_the_results": {"notes": ["With 2% less and more volume (steps of 0.02 in ln V), and the shape and atoms relaxed, the pressure changes by +0.76 and −0.70 GPa, which is a bulk modulus of 36.4 GPa. Each 1% of volume changes a by 0.47%, b by 0.23% and c by 0.29%, and the angles too.", "The r²SCAN+rVV10 gap changes by −37 meV when squeezed and by +34 meV when stretched, so dE/d ln V is 1.76 eV and dE/dP is −48.3 meV per GPa.", "The least direct gap changes by −31 meV when squeezed and by +29 meV when stretched, so its dE/d ln V is 1.52 eV and its dE/dP is −41.8 meV per GPa.", "The remaining notes are on the crystal's structure and ground state.", "The crystal's relaxation moved far from the starting structure."]}, "run_times": {"this_property": ["r²SCAN+rVV10 relaxation in a fixed cell, 9 runs (12 atoms, 100 k-points): from 15 s (3 steps) to 76 s (5 steps) on 16 vCPUs, summing to 5.1 min.", "r²SCAN+rVV10 single point with band energies, 3 runs (12 atoms): from 8 s (72 k-points, bands at 34 k-points) to 9 s (60 k-points, bands at 32 k-points) on 16 vCPUs (AMD EPYC), summing to 25 s.", "Together these used 89 vCPU-minutes."]}}